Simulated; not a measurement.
{"formula": "BaZn2O3", "space_group": "Immm", "property": "point defect", "of": {"defect": "Ba on Zn's site"}, "method": {"name": "DD-RSH-CAM supercell at one k-point, with the atoms held where r²SCAN left them after a search in PBEsol, and corrected for its size", "program": "VASP 6.6.1, with our DFT code for the band gap and the permittivities, and pydefect 0.10.1 for the correction", "known_error": "This sort of defect wasn't checked systematically, but donors' levels deeper than 0.1 eV were 0.4 eV from measured ones on average, and anion vacancies' 0.2 eV."}, "notes": ["Charges from +2 to −2 were calculated, in a supercell of 54 atoms whose images lie 9.9 Å apart. There, at one mean-value k-point, away from Γ, VASP relaxed 17 defect structures with PBEsol, and then, with r²SCAN, the best at each charge that the defect held. A relaxation stops, often at its first step in the second functional, once it is predicted to gain under 4 meV more in the first or 8 meV in the second, and that gain is counted. One that runs out of steps may have up to 50 meV left. The size correction (after Kumagai and Oba) uses a static permittivity of 16 to 39 by axis.", "An electron that might trap itself beside it wasn't sought. This Ba has no valence electron left to give once the defect's charge is 0, so at +2 the further holes are on the host's atoms. Only the nearest neighbours are listed, so longer bonds may be left out.", "In our tests on nine oxides of Zn, Cd or main-group metals, DD-RSH-CAM's gap was always wider than the measured one, by 0.7 eV on average. So this gap may be too wide, and levels may lie nearer one edge or both than is given.", "The remaining notes are on the crystal's structure and ground state.", "The gap of an oxide of Zn, Cd, In or tetravalent Sn in r²SCAN is often half the real one."], "caution": "Some of these results are doubtful; see the notes after them.", "structure": {"cell": {"a": 3.531, "b": 4.31, "c": 10.47}, "sites": [["Ba", "2a", 0, 0, 0], ["Zn", "4i", 0, 0, 0.3111], ["O", "2c", 0.5, 0.5, 0], ["O", "4j", 0.5, 0, 0.2146]], "relaxed_in": "r²SCAN", "starting_structure": "a calculated one from the Alexandria database"}, "values": {"host_band_gap_eV": 4.41, "stable_charges": null, "transition_levels": [{"charges": "+2/+1", "above_valence_band_eV": null, "below_conduction_band_eV": null}, {"charges": "+1/0", "above_valence_band_eV": null, "below_conduction_band_eV": null}]}, "ground_state": {"method": "r²SCAN", "program": "our DFT code", "energy_above_hull_meV_per_atom": 23, "magnetic_order": "none"}, "notes_on_the_results": {"notes": ["VASP then ran DD-RSH-CAM on three of the defect's structures and on the perfect cell, with the atoms held. Those are the states that were stable in r²SCAN or might become so, and the hybrid hasn't tested any other charge. The valence-band top is the perfect cell's highest level, moved by r²SCAN's step from its k-point to the true top, and the gap of 4.4 eV is DD-RSH-CAM's by our DFT code. DD-RSH-CAM's share of exact exchange falls from 100% at short range to 23% at long range, which is the inverse of the crystal's electronic permittivity, and is half way between at 0.3 Å.", "The study in r²SCAN has these doubts. At a charge of +1 no opposite charge draws the hole, and the perfect crystal may trap one about as deeply, as it did in about half of our other such cases. So that charge's energy and levels aren't settled. Whether a charge more positive than 0 is stable isn't known, since that turns on an energy that this method can't give. The hybrid ran only on its structures, so a level beside a charge of +1 isn't settled here either.", "As the Fermi level rises through the gap, the defect's charge seems to go from +2 to +1, then 0. (+2/+1) isn't settled, and came out 0.18 eV above the valence-band top and 4.23 eV below the conduction-band bottom. (+1/0) isn't settled, and came out 0.43 eV above the valence-band top and 3.98 eV below the conduction-band bottom. No negative state was found to be stable in the gap.", "Counting from the valence-band top, the study from r²SCAN's energies, in HSE06's gap of 3.2 eV, has (+1/0) at 0.32 eV. That puts (+1/0) 2.83 eV below HSE06's conduction-band bottom. That study's energy at a charge of +1 isn't plain r²SCAN's, whose self-interaction tends to spread a carrier. The trapped hole's energy is taken from its orbital, as calculated in the same structure without that carrier. Not all of that study's levels are settled.", "At a charge of 0, it has 5 O at 2.29 to 2.48 Å, where Zn had 5 O at 1.98 to 2.17 Å. At a charge of +1, with one unpaired electron and 73% of the atoms' spin on three O, it has 5 O at 2.29 to 2.48 Å, where Zn had 5 O at 1.98 to 2.17 Å. At a charge of +2, it has 6 O at 2.42 to 2.82 Å, where Zn had 5 O at 1.98 to 2.17 Å, and lies 0.9 Å off the site, and 2 O atoms have moved 1.7 to 2.1 Å off their sites, and two O have formed a bond of 1.51 Å.", "At a charge of +2, DD-RSH-CAM leaves a force of 1.5 eV/Å, net of any in the perfect cell, on an atom, so that state might gain up to some tenths of an eV by relaxing. With self-interaction taken out, the study in r²SCAN traps a hole 0.32 eV from the valence-band top, at a charge of +1. Methods can differ by half an eV or more on such a carrier, even on one structure.", "That near the valence-band top, and at so high a charge, (+2/+1) may not lie in the gap at all, given the error of the correction for the cell's size."]}, "run_times": {"this_property": ["Our DFT code, r²SCAN DFPT permittivity and Born charges with their ground state (6 atoms, 200 k-points, further k-points of its own for the field's response): 26 s on 4 vCPUs (AMD EPYC).", "Our DFT code, RPA@r²SCAN dielectric matrix at one q-point with its ground state (6 atoms, 9 k-points, 715 empty bands, 150 eV screening cutoff): 11 s on 4 vCPUs (AMD EPYC).", "Our DFT code, DD-RSH-CAM single point (6 atoms, 128 k-points): 29 s on 16 vCPUs (Intel Xeon).", "Our DFT code, r²SCAN single point (6 atoms, 128 k-points): 3 s on 4 vCPUs (AMD EPYC 9R14).", "Our DFT code, HSE06 single point (6 atoms, 128 k-points): 16 s on 16 vCPUs (AMD EPYC).", "Our DFT code, r²SCAN single point with band energies (6 atoms, 243 k-points, bands at 4 k-points): 7 s on 4 vCPUs (Intel Xeon).", "Our DFT code, r²SCAN DFPT Γ-point phonons, permittivity and Born charges with their ground state (6 atoms, 200 k-points, further k-points of its own for the field's response): 15 s on 16 vCPUs (AMD EPYC).", "pydefect, finite-size charge corrections, 21 runs: 2 to 3 s each on 4 vCPUs (AMD EPYC), summing to 47 s.", "Its runs, timed or not, include those on the perfect crystal, and the semilocal search for the defect's structures."]}}